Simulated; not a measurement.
{"material": "amorphous SiO₂/largely crystalline HfO₂ with an oxide layer of 50% Ra and 50% Yb", "family": "dipole layers between amorphous silica and largely crystalline hafnia", "design": {"dopant": "Yb", "codopant": "Ra", "share": 50}, "added_cations_1e14_per_cm2": {"Ra": 3.63, "Yb": 3.63}, "method": "Learned potentials made this structure. NEP89 quenched the two films, and PET-MAD relaxed them, and then, with every mass set to 25 u, melted the middle of the stack at 5000 K, held it at 3200 K for 4.5 ps, cooled it to 1400 K in 9 ps and then to 100 K, and relaxed it. r²SCAN in VASP at 420 eV (PAW, Γ point, dipole correction) then relaxed it for up to 12 steps, towards 0.12 eV/Å. Atoms tagged 0 stayed where the potentials put them, and those tagged 2 moved as one body. A threshold shift is the vacuum step of a blank, which is the same stack with a layer of HfO₂, less this stack's. The learned potential is poor for open 4f shells, so it melted Lu in place of Yb, and only the DFT relaxation tells the two apart. There Yb is trivalent, with its 4f electrons held in the core, so their levels are left out of the gap. Our DFT code has no PAW file of Eu, Gd or Yb with 4f in the core, so VASP calculated these cells. The undoped ones are our DFT code's.", "check_against_measurements": "This method missed its check: for six elements, differences between mean shifts were 0.32 V off, where 0.25 was allowed and predicting no change gives 0.44. That supports a large change's direction, and not its size. The other quantities are unchecked. No measured shift was compared for Ra. No measured shift was compared for Yb.", "limits": "There is no silicon channel, gate metal or fixed charge, and the layer was put at the interface by hand. The potentials have no explicit long-range electrostatics. PET-MAD's energies favour large dipoles more than r²SCAN's do, so it probably exaggerates differences between layers. The slab's free faces can set its gap. The melt's height is fixed by an assumed volume for each oxide, which the added thickness mostly repeats.", "note": "This is one small glass. Its step scatters from glass to glass by 0.6 to 1.2 V, depending on the layer, so only the mean of many is a prediction. A state's shares are of its weight inside VASP's PAW spheres, and another division would give other shares.", "zero_of_the_shifts": "The blank only adds HfO₂ to HfO₂, which should shift nothing, yet its vacuum step lies 0.26 ± 0.05 V from that of the stack with no layer, for an unknown cause. So the zero of these shifts is unsure by about that much, and those from the blank were mostly more negative than the measured ones.", "threshold_shift_of_all_cells_V": {"mean": -0.791, "standard_error": 0.085, "cells": 128, "mean_from_the_stack_with_no_layer": -0.526}, "r2SCAN": {"vacuum_step_hafnia_less_silica_eV": -0.194, "slab_gap_eV": 3.46, "highest_filled_state_shares": {"O": 0.8, "Si": 0.0, "Hf": 0.01, "Ra": 0.03, "Yb": 0.16}, "lowest_empty_state_shares": {"O": 0.3, "Si": 0.14, "Hf": 0.03, "Ra": 0.03, "Yb": 0.5}, "threshold_shift_V": -1.712, "largest_force_left_eV_per_angstrom": 0.236, "dopants": {"Ra": {"effective_coordination_number": 6.26, "oxygen_bond_angstrom": 2.813, "share_of_its_oxygens_on_Si": 0.19, "share_of_its_oxygens_on_Hf": 0.76}, "Yb": {"effective_coordination_number": 4.21, "oxygen_bond_angstrom": 2.116, "share_of_its_oxygens_on_Si": 0.41, "share_of_its_oxygens_on_Hf": 0.47}}, "Si_O_Si_bridges": 43, "oxygens_on_one_Si": 10, "O_O_bonds": 0}, "structure_from_the_learned_potentials": {"cell_angstrom": [10.5, 10.5, 30.0], "elements": "O O O O O Si O Si O O O O Si O Si O Si O Si O O O O Si O Si Si Si O Si O O O Si O Si Si O Si Si O O Si O O Si O Si O O O O O O O Si Si O O O O Si O O O O O O Si O O Si O Hf O O O O Hf Hf O O Hf O O Hf O O Hf O Hf O O O O O Hf O Hf O O O O O O O Hf O O O Hf Hf Hf O O Hf O Hf Hf O O O Hf Hf Hf O O O O O O Hf Hf Hf O O Hf O O O O O O Hf O Ra O Ra Yb Ra O O O Yb O Yb O O Ra O Yb O", "tags": "000101110101011001100000000101101110000000101101110011000101111110111101122221211211221121212222121122221221211221121212221111222112111211111212111111111111111111", "positions_angstrom": [[1.98, 3.914, 8.126], [7.871, 2.614, 8.244], [5.545, 5.747, 6.748], [5.688, 8.102, 10.606], [4.013, 0.08, 6.167], [1.1, 1.532, 12.247], [5.468, 5.162, 10.575], [0.871, 5.659, 11.68], [9.98, 6.447, 5.366], [7.811, 4.081, 12.807], [4.756, 4.007, 8.515], [6.254, 0.646, 12.095], [0.583, 4.335, 8.855], [6.29, 9.14, 13.932], [2.944, 8.019, 11.775], [0.914, 9.46, 9.105], [7.845, 2.907, 6.628], [0.517, 0.342, 13.187], [2.154, 10.33, 9.721], [8.814, 4.104, 6.107], [8.344, 1.584, 5.793], [6.611, 7.559, 8.425], [1.002, 4.284, 5.712], [5.262, 9.753, 6.784], [1.362, 9.98, 6.591], [8.335, 0.04, 6.315], [10.143, 5.045, 6.206], [6.759, 1.104, 10.645], [5.351, 8.254, 6.16], [5.69, 6.608, 11.233], [5.726, 1.417, 17.126], [2.798, 0.661, 8.419], [9.808, 5.821, 12.13], [6.237, 0.242, 13.676], [10.462, 2.647, 12.169], [9.176, 7.733, 6.004], [5.084, 4.227, 6.946], [10.095, 8.07, 7.301], [2.203, 3.553, 6.538], [0.196, 9.522, 7.656], [6.27, 3.27, 6.378], [4.989, 9.603, 8.371], [4.856, 4.368, 14.804], [9.394, 0.018, 7.57], [8.251, 1.8, 10.662], [4.895, 3.712, 10.069], [2.123, 1.965, 6.233], [3.069, 3.666, 12.445], [6.942, 10.23, 9.766], [5.766, 2.338, 10.216], [6.756, 10.362, 6.655], [8.835, 9.25, 5.386], [2.735, 8.642, 13.272], [4.213, 6.957, 12.041], [10.26, 2.956, 9.028], [2.582, 0.539, 6.82], [6.294, 7.138, 6.877], [2.996, 9.138, 10.582], [7.734, 7.048, 6.196], [4.426, 4.015, 13.258], [8.44, 4.437, 10.27], [8.292, 5.158, 11.763], [7.211, 6.43, 11.823], [1.458, 7.228, 11.677], [1.651, 0.885, 10.83], [10.331, 5.324, 7.808], [3.502, 3.525, 10.883], [0.948, 5.118, 10.191], [8.719, 2.961, 9.59], [3.596, 3.69, 15.655], [3.7, 4.014, 6.129], [6.122, 8.893, 9.286], [4.189, 8.391, 16.221], [1.872, 7.349, 23.106], [5.37, 0.666, 24.634], [0.122, 0.98, 22.808], [5.368, 3.473, 24.572], [1.809, 4.903, 20.894], [8.873, 2.099, 23.102], [7.648, 3.124, 16.807], [3.144, 5.043, 18.736], [1.87, 0.666, 24.629], [3.596, 3.854, 20.416], [2.524, 1.144, 16.786], [5.373, 8.726, 24.58], [5.373, 7.35, 23.111], [6.992, 10.46, 19.295], [5.409, 4.873, 20.332], [3.623, 10.015, 24.206], [5.404, 8.042, 20.836], [0.123, 10.017, 24.204], [5.053, 5.941, 14.962], [3.621, 0.981, 22.814], [8.872, 5.914, 24.632], [5.367, 5.913, 24.634], [7.126, 8.758, 22.629], [1.752, 6.282, 19.424], [0.121, 6.233, 22.812], [4.215, 1.758, 15.958], [8.903, 2.358, 20.942], [1.87, 5.913, 24.627], [3.621, 6.233, 22.812], [1.868, 3.473, 24.567], [7.121, 6.234, 22.819], [6.078, 3.503, 15.466], [3.615, 3.503, 22.617], [0.119, 4.762, 24.196], [1.844, 10.053, 20.69], [0.121, 8.753, 22.626], [8.913, 7.51, 20.907], [0.125, 3.699, 20.505], [3.618, 4.763, 24.198], [5.37, 2.099, 23.105], [8.061, 4.95, 17.651], [3.071, 7.767, 18.843], [7.123, 10.016, 24.21], [5.445, 2.297, 20.964], [1.87, 2.098, 23.098], [7.03, 3.794, 20.593], [1.875, 8.724, 24.575], [8.87, 3.475, 24.57], [0.116, 3.504, 22.613], [7.302, 8.777, 20.438], [5.444, 1.302, 19.134], [8.974, 1.082, 19.279], [8.753, 4.884, 20.476], [7.12, 3.507, 22.619], [7.122, 0.984, 22.82], [8.873, 8.725, 24.584], [0.111, 7.578, 18.863], [7.136, 2.704, 18.917], [7.12, 4.764, 24.203], [8.963, 6.239, 19.008], [3.502, 8.836, 20.494], [1.799, 7.567, 21.024], [8.876, 0.667, 24.631], [0.118, 8.984, 20.452], [1.884, 2.413, 20.94], [7.529, 7.682, 18.699], [8.941, 10.072, 20.741], [0.158, 2.398, 18.965], [3.63, 8.757, 22.624], [0.22, 5.044, 18.8], [8.873, 7.352, 23.112], [7.594, 0.88, 14.297], [0.964, 3.496, 16.558], [3.733, 2.491, 18.938], [8.079, 9.527, 16.266], [8.824, 2.463, 13.516], [5.175, 6.414, 17.8], [4.052, 10.37, 19.334], [0.077, 10.327, 18.81], [4.86, 0.793, 14.365], [4.629, 7.933, 14.35], [9.107, 3.265, 15.437], [2.0, 1.109, 19.26], [8.619, 1.373, 17.292], [2.409, 2.275, 12.96], [1.815, 9.088, 16.775], [10.332, 8.547, 15.105], [0.505, 8.812, 13.293], [1.915, 4.845, 12.63]]}, "structure_after_r2SCAN": {"cell_angstrom": [10.5, 10.5, 30.0], "elements": "O O O O O Si O Si O O O O Si O Si O Si O Si O O O O Si O Si Si Si O Si O O O Si O Si Si O Si Si O O Si O O Si O Si O O O O O O O Si Si O O O O Si O O O O O O Si O O Si O Hf O O O O Hf Hf O O Hf O O Hf O O Hf O Hf O O O O O Hf O Hf O O O O O O O Hf O O O Hf Hf Hf O O Hf O Hf Hf O O O Hf Hf Hf O O O O O O Hf Hf Hf O O Hf O O O O O O Hf O Ra O Ra Yb Ra O O O Yb O Yb O O Ra O Yb O", "tags": "000101110101011001100000000101101110000000101101110011000101111110111101122221211211221121212222121122221221211221121212221111222112111211111212111111111111111111", "positions_angstrom": [[1.98, 3.914, 8.126], [7.871, 2.614, 8.244], [5.545, 5.747, 6.748], [5.756, 8.082, 10.617], [4.013, 0.08, 6.167], [1.148, 1.631, 12.158], [5.538, 5.154, 10.54], [0.936, 5.636, 11.684], [9.98, 6.447, 5.366], [7.905, 4.003, 12.779], [4.756, 4.007, 8.515], [6.251, 0.714, 12.11], [0.583, 4.335, 8.855], [6.411, 9.139, 13.773], [3.016, 7.997, 11.803], [0.914, 9.46, 9.105], [7.845, 2.907, 6.628], [0.406, 0.542, 13.125], [2.186, 10.292, 9.72], [8.814, 4.104, 6.107], [8.344, 1.584, 5.793], [6.611, 7.559, 8.425], [1.002, 4.284, 5.712], [5.262, 9.753, 6.784], [1.362, 9.98, 6.591], [8.335, 0.04, 6.315], [10.143, 5.045, 6.206], [6.772, 1.117, 10.661], [5.351, 8.254, 6.16], [5.757, 6.578, 11.234], [6.47, 1.266, 17.04], [2.798, 0.661, 8.419], [9.868, 5.784, 12.122], [6.357, 0.255, 13.689], [10.58, 2.794, 11.933], [9.176, 7.733, 6.004], [5.084, 4.227, 6.946], [10.095, 8.07, 7.301], [2.203, 3.553, 6.538], [0.196, 9.522, 7.656], [6.27, 3.27, 6.378], [4.989, 9.603, 8.371], [5.031, 4.245, 14.834], [9.394, 0.018, 7.57], [8.282, 1.785, 10.659], [4.937, 3.712, 10.065], [2.123, 1.965, 6.233], [3.175, 3.653, 12.466], [6.944, 10.235, 9.776], [5.811, 2.346, 10.176], [6.756, 10.362, 6.655], [8.835, 9.25, 5.386], [2.873, 8.675, 13.282], [4.272, 6.914, 12.012], [10.26, 2.956, 9.028], [2.582, 0.539, 6.82], [6.294, 7.138, 6.877], [3.023, 9.094, 10.566], [7.734, 7.048, 6.196], [4.551, 3.931, 13.268], [8.454, 4.448, 10.242], [8.357, 5.121, 11.771], [7.27, 6.392, 11.828], [1.53, 7.214, 11.716], [1.713, 0.845, 10.827], [10.331, 5.324, 7.808], [3.561, 3.521, 10.888], [0.983, 5.15, 10.165], [8.726, 2.963, 9.598], [3.802, 3.52, 15.67], [3.7, 4.014, 6.129], [6.13, 8.897, 9.3], [4.817, 8.372, 16.206], [2.621, 7.104, 22.955], [6.118, 0.421, 24.482], [0.87, 0.735, 22.656], [6.118, 3.228, 24.42], [2.552, 4.633, 20.767], [9.622, 1.854, 22.95], [8.064, 2.843, 16.755], [3.909, 4.788, 18.651], [2.618, 0.422, 24.478], [4.343, 3.586, 20.231], [3.005, 0.915, 16.855], [6.122, 8.482, 24.429], [6.122, 7.105, 22.959], [7.705, 10.149, 19.108], [6.16, 4.581, 20.192], [4.372, 9.77, 24.054], [6.137, 7.793, 20.684], [0.872, 9.772, 24.052], [5.21, 5.832, 14.914], [4.37, 0.736, 22.662], [9.621, 5.669, 24.48], [6.116, 5.668, 24.482], [7.875, 8.513, 22.477], [2.486, 5.999, 19.306], [0.87, 5.988, 22.66], [4.667, 1.763, 16.246], [9.64, 2.091, 20.827], [2.619, 5.668, 24.476], [4.37, 5.988, 22.66], [2.617, 3.229, 24.415], [7.87, 5.989, 22.667], [6.278, 3.466, 15.602], [4.364, 3.258, 22.465], [0.868, 4.518, 24.045], [2.555, 9.758, 20.531], [0.87, 8.509, 22.474], [9.634, 7.246, 20.78], [0.867, 3.444, 20.382], [4.367, 4.518, 24.046], [6.119, 1.854, 22.953], [8.62, 4.632, 17.69], [3.747, 7.51, 18.72], [7.872, 9.771, 24.058], [6.154, 2.037, 20.832], [2.619, 1.853, 22.946], [7.788, 3.541, 20.463], [2.624, 8.48, 24.424], [9.619, 3.23, 24.419], [0.866, 3.259, 22.462], [8.031, 8.504, 20.286], [6.201, 1.022, 19.056], [9.699, 0.836, 19.14], [9.501, 4.625, 20.403], [7.869, 3.262, 22.467], [7.871, 0.739, 22.669], [9.622, 8.481, 24.432], [0.834, 7.285, 18.765], [7.885, 2.351, 18.882], [7.869, 4.519, 24.051], [9.674, 5.961, 18.929], [4.218, 8.564, 20.348], [2.535, 7.285, 20.898], [9.625, 0.422, 24.48], [0.834, 8.718, 20.313], [2.686, 2.168, 20.778], [8.283, 7.422, 18.58], [9.651, 9.806, 20.585], [0.862, 2.105, 18.906], [4.379, 8.512, 22.472], [0.92, 4.77, 18.692], [9.622, 7.108, 22.96], [7.779, 0.825, 14.218], [1.171, 3.07, 16.457], [4.54, 2.236, 18.647], [8.221, 9.42, 16.231], [8.981, 2.35, 13.369], [5.902, 6.244, 17.677], [4.788, 10.148, 19.298], [0.778, 10.053, 18.687], [5.096, 0.858, 14.527], [4.864, 7.866, 14.338], [9.309, 3.116, 15.261], [2.72, 0.832, 19.111], [9.323, 1.241, 17.164], [2.464, 2.267, 12.923], [2.238, 8.821, 16.701], [10.595, 8.578, 15.03], [0.637, 8.97, 13.241], [2.031, 4.851, 12.606]]}, "run_times": ["melt and quench of 2 cells with the learned potential PET-MAD, 64 runs (162 atoms): 2,057 to 6,083 s each on 4 vCPUs (AMD EPYC, Intel Xeon).", "r²SCAN relaxation in VASP, 128 runs (162 atoms): 1,213 to 7,098 s each on 16 vCPUs (AMD EPYC, Intel Xeon).", "HSE06 single point in VASP, 4 runs (162 atoms): 1,849 to 2,240 s each on 16 vCPUs (AMD EPYC, Intel Xeon)."]}